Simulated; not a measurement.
{"formula": "KAgNpBr6", "space_group": "P-31c", "property": "orbital make-up of the electronic states", "method": {"name": "r²SCAN+U (U = 1 eV on Np), with Löwdin's projections of the states", "program": "dft", "known_error": "We haven't tested it with a U on an f shell, and without a U another choice of orbitals often changes a share by 10 to 60% of itself, and typically moves a centre by 0.1 eV, or by 0.3 for an early metal's d and 0.7 for a metal's p."}, "notes": ["The DFT code projects the states on free atoms' orbitals, made orthogonal by Löwdin's method, and our own script averages over energy, so counts and shares are approximate.", "A shell's centre is the mean energy of the middle 80% of its filled states, over all its element's atoms, and its marks are the means around their 10% and 90% points. Its count includes its share of the bonds, so a formally empty shell has one too.", "Energies are from the valence-band top, and states are counted down to −12 eV, or −17 for K 3p, Np 6d and Br 4p. A shell may have gaps between its marks, so its centre is a mean and needn't be a level. Weight in a distant band can pull a mark far out, and the centre too.", "The U lowers the filled states of the shell that it acts on and raises the empty ones, so these figures depend on its size.", "In reality the 5f states of Np are much changed by spin–orbit coupling and by correlation, which are left out, so their figures are only a rough guide.", "The shares of the highest filled and the lowest empty state are means over any states that are degenerate with them. Those within 0.3 eV can differ, since a flatter band nearby can outweigh that state.", "The rest of the states lies in shells that aren't named, such as most elements' outer s, or in no orbital, as between the atoms. Most metals' empty p shells aren't projected on, so their neighbours' counts and shares take in part of that weight.", "The d shell of Np is wide enough to take in part of the neighbours' states, so its weight in the filled states can be too high.", "These states are calculated without spin–orbit coupling, which would split Br 4p.", "The remaining notes are on the crystal's structure and ground state.", "The ground state's moments on neptunium are the spins alone, without the orbital moments that spin–orbit coupling brings. The real moments on neptunium, and their order, may be quite different, or they may vanish.", "r²SCAN+U can choose the wrong magnetic order, or give one to a crystal that really has none."], "caution": "The crystal's structure or ground state is in some doubt; see the notes after the results.", "values": {"filled_shells": {"K 3p": {"electrons_per_atom": 6.0, "centre_eV": -12.64, "lower_mark_eV": -12.7, "upper_mark_eV": -12.6}, "Ag 4d": {"electrons_per_atom": 9.9, "centre_eV": -1.8, "lower_mark_eV": -3.0, "upper_mark_eV": -0.2}, "Np 6d": {"electrons_per_atom": 2.2, "centre_eV": null, "lower_mark_eV": null, "upper_mark_eV": -1.8}, "Np 5f": {"electrons_per_atom": 3.8, "centre_eV": -1.63, "lower_mark_eV": -2.3, "upper_mark_eV": -0.9}, "Br 4p": {"electrons_per_atom": 5.4, "centre_eV": -1.97, "lower_mark_eV": -3.1, "upper_mark_eV": -0.7}}, "shares_within_0.3_eV_of_the_valence_band_top_percent": {"Br 4p": 57, "Ag 4d": 39, "Np 5f": 2, "Np 6d": 1, "the rest": 1}, "shares_within_0.3_eV_of_the_conduction_band_bottom_percent": {"Np 5f": 83, "Br 4p": 15, "the rest": 2}, "shares_of_the_highest_filled_state_percent": {"Br 4p": 58, "Ag 4d": 36, "Np 5f": 4, "the rest": 1}, "shares_of_the_lowest_empty_state_percent": {"Np 5f": 87, "Br 4p": 11, "the rest": 2}, "other_spins_edge_below_the_valence_band_top_eV": 0.08, "other_spins_edge_above_the_conduction_band_bottom_eV": 0.83, "top_and_bottom_have_opposite_spins": false}, "structure": {"cell": {"a": 7.223, "c": 14.547}, "sites": [["K", "2b", 0, 0, 0], ["Ag", "2c", "1/3", "2/3", 0.25], ["Np", "2d", "2/3", "1/3", 0.25], ["Br", "12i", 0.0113, 0.3647, 0.6382]], "relaxed_in": "r²SCAN+U (U = 1 eV on Np)", "starting_structure": "a calculated one from the Alexandria database"}, "ground_state": {"method": "r²SCAN+U", "program": "dft", "energy_above_hull_meV_per_atom": 11, "magnetic_order": "ferromagnetic", "kind_of_order_is_decided_in_this_method": false}, "notes_on_the_results": {"notes": ["Part of Np 6d lies far down, among the s bands, which pull its lower mark down to −14.2 eV, and can pull its centre too, which comes out at −4.28 eV, so neither is given as a value.", "The highest energy at which K 3p holds most of the states is −12.61 eV, and the next band begins 9.15 eV above that.", "The remaining notes are on the crystal's structure and ground state.", "The magnetic order is undecided, since the lowest states are too close to rank with confidence. The spins lie 7.2 Å or more apart and hardly couple, so they would be paramagnetic at all but the lowest temperatures.", "The gap depends on the order: in r²SCAN+U and on the same k-points, another state, with opposed spins and no net moment, has a gap that is 0.05 eV wider.", "The electrons with a U may settle in several states, and this is the lowest that a search found in this cell."]}, "run_times": {"this_property": ["r²SCAN+U single point with density of states (18 atoms, 48 k-points, 324-point k-mesh for the density of states, spin-polarised): 72 s on 16 vCPUs (Intel Xeon)."]}}